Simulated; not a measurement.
{"formula": "BaLaCo2O6", "space_group": "P4/mmm", "property": "Bader charges", "method": {"name": "r²SCAN+U (U = 2.3 eV on Co), with Bader's analysis of the density", "program": "our DFT code", "known_error": "In our tests on over 100 crystals, our DFT code's and VASP's mean charges of an element differed by 0.01 e in the median, and by about 0.3 e at most, in perchlorates, where our DFT code's match a calculation with all the electrons."}, "notes": ["Sites are numbered by element in the order of the structure's list, and are given only where an element's atoms differ by 0.05 e or more.", "A Bader charge is not an oxidation state: in a salt it's usually smaller, and in an alloy it also counts how the atoms share the space.", "Our own script averages the atoms' charges, and gives any maximum of the density on a bond between two like atoms of a non-metal or metalloid to those atoms.", "Electrons between the atoms, as in an electride, count as an atom's unless the density has a maximum there.", "The remaining notes are on the crystal's structure and ground state.", "r²SCAN+U can choose the wrong magnetic order, or give one to a crystal that really has none."], "caution": "The crystal's structure or ground state is in some doubt; see the notes after the results.", "structure": {"cell": {"a": 3.953, "c": 7.661}, "sites": [["Ba", "1a", 0, 0, 0], ["La", "1b", 0, 0, 0.5], ["Co", "2h", 0.5, 0.5, 0.2508], ["O", "1c", 0.5, 0.5, 0], ["O", "1d", 0.5, 0.5, 0.5], ["O", "4i", 0, 0.5, 0.2689]], "relaxed_in": "r²SCAN+U (U = 2.3 eV on Co)", "starting_structure": "a calculated one from the Materials Project"}, "values": {"mean_charges_e": {"Ba": 1.58, "La": 2.19, "Co": 1.73, "O": -1.21}, "charges_of_unlike_sites_e": {"O1": -1.19, "O2": -1.16, "O3": -1.22}, "mean_basin_volumes_Å3": {"Ba": 20.2, "La": 17.1, "Co": 7.1, "O": 11.4}}, "ground_state": {"method": "r²SCAN+U", "program": "our DFT code", "energy_above_hull_meV_per_atom": 69, "magnetic_order": "antiferromagnetic"}, "notes_on_the_results": {"notes": ["The remaining notes are on the crystal's structure and ground state.", "Learned potentials relaxed some other structures of this formula and put them higher, and DFT didn't calculate them, so one may still be lower.", "The crystal comes out as a metal with its U, which suits insulators: a U favours moments, and an order of charges or orbitals that would open a gap can be missed."]}, "run_times": {"this_property": ["Our DFT code, r²SCAN+U single point with Bader charges (10 atoms, 800 k-points, spin-polarised): 30 s on 16 vCPUs (AMD EPYC)."]}}